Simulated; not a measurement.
{"formula": "ZnWO4", "space_group": "P2/c", "property": "thermal expansion", "method": {"name": "the quasi-harmonic approximation to first order (Grüneisen's relation), by finite displacements in r²SCAN", "program": "The DFT code for the forces and stresses, with our own scripts for the phonons and their sums", "known_error": "In our test of r²SCAN on 31 insulators without moments, mostly simple and all bonded in three dimensions, the mean coefficient near 300 K was typically 9% from the measured one, and nine in ten were within 20%, while the seven whose axes were compared, all uniaxial, were typically 1 × 10⁻⁶/K off along an axis and 4 at worst, which a crystal that expands more may exceed."}, "notes": ["The phonons are frozen waves at 4 special wavevectors, in supercells of up to 48 atoms, with the crystal pulled and pushed by up to 0.8%.", "The modes and the stiffness are kept as at 0 K, so above 300 K a real crystal's coefficient usually rises further than these do.", "The full quasi-harmonic approximation, which lets the crystal soften as it swells, tends to overshoot in insulators. Here the full approximation takes each frequency as a straight line in the strain. In our test on seven cubic crystals, a fifth to a third of its rise over the first-order value came from that simplification.", "The listed modes are at the volume of 0 K, and their Grüneisen parameters are for pressure from all sides. A single mode's is less sure than a group's, above all at a low frequency.", "Left out are defects, melting and other changes of phase, and any anharmonicity beyond the modes' shift with strain.", "A mean coefficient is over the directions, and at one temperature unless a range is named. The bulk moduli are Reuss's bound. Those at 0 and 300 K are the static lattice's at those temperatures' volumes, so they have only the softening that comes from swelling. The modes are grouped by frequency, and their Grüneisen parameters are weighted by heat capacity. Those, the thermal pressures and any compliances are at the volume of 0 K with zero-point motion, and the mean coefficient is the thermal pressure over three times the modulus there.", "Wavevectors q are in the reciprocal axes of the conventional cell.", "The values leave out spin–orbit coupling.", "The remaining notes are on the crystal's structure and ground state.", "In a wide-gap oxide of Ti, V, Nb, Ta, Mo or W, the gap in r²SCAN is typically 0 to 15% below the measured edge of absorption, by our tests."], "caution": "The crystal's structure or ground state is in some doubt; see the notes after the results.", "values": {"mean_linear_expansion_at_300_K_1e-6_per_K": 8.7, "expansion_by_axis_at_300_K_1e-6_per_K": {"a": 9.9, "b": 10.7, "c": 5.6}, "principal_expansions_at_300_K_1e-6_per_K": [2.9, 10.7, 12.6], "mean_linear_expansion_by_temperature_1e-6_per_K": {"100 K": 5.0, "200 K": 7.5, "300 K": 8.7, "400 K": 9.4, "500 K": 9.7, "700 K": 10.1, "1000 K": 10.3, "1300 K": 10.4}, "mean_linear_expansion_from_300_to_1000_K_1e-6_per_K": 9.9, "fully_quasi_harmonic_expansion_at_300_K_1e-6_per_K": 9.4, "mean_gruneisen_parameter_at_300_K": 1.42, "mean_frequency_by_third_of_the_modes_cm-1": {"lowest": 139, "middle": 322, "highest": 666}, "gruneisen_parameter_by_third_of_the_modes": {"lowest": 2.2, "middle": 0.8, "highest": 1.0}, "part_of_mean_expansion_by_third_of_the_modes_1e-6_per_K": {"lowest": 5.8, "middle": 1.7, "highest": 1.2}, "thermal_pressure_at_300_K_MPa_per_K": 4.0, "zero_point_swelling_percent_of_volume": 0.64, "volume_at_300_K_Å3_per_atom": 11.08, "density_at_300_K_g_per_cm3": 7.82, "static_bulk_modulus_GPa": 158, "bulk_modulus_at_0_K_GPa": 153, "bulk_modulus_at_300_K_GPa": 148, "heat_capacity_at_constant_pressure_at_300_K_J_per_K_mol_atoms": 18.9, "specific_heat_at_300_K_J_per_g_K": 0.362, "calculated_wavevectors": [{"at": "q = (1/4, 0, 0)", "percent_of_zone": 25.0, "modes_as_cm-1_and_gruneisen_parameter": [[34, 7.7], [50, 2.5], [87, 3.9], [91, 2.1], [125, 1.8], [136, 4.2], [161, 2.1], [163, 1.6], [170, 1.29], [182, 2.42], [197, 0.71], [200, 2.31], [239, 0.31], [263, 0.85], [264, 1.06], [275, 1.03], [294, 0.7], [302, 0.37], [308, -0.09], [338, 0.39], [347, 0.46], [384, 1.56], [407, 0.61], [430, 0.98], [453, 1.47], [474, 1.53], [508, 1.04], [544, 1.03], [586, 0.83], [658, 0.85], [678, 0.97], [692, 0.73], [756, 0.79], [865, 0.61], [871, 0.53], [899, 0.65]]}, {"at": "q = (1/4, 1/2, 0)", "percent_of_zone": 25.0, "modes_as_cm-1_and_gruneisen_parameter": [[65, 2.1], [76, 2.0], [88, 1.3], [109, 1.9], [131, 2.9], [139, 3.6], [142, 2.9], [158, 2.0], [174, 1.16], [180, 3.23], [193, 0.71], [196, 2.18], [235, 0.41], [261, 0.29], [272, 0.3], [277, 0.92], [290, 0.53], [301, 1.31], [306, 0.79], [349, 0.95], [367, 0.99], [391, 0.56], [418, 1.37], [419, 0.42], [443, 1.24], [486, 1.52], [494, 1.19], [549, 1.05], [598, 0.81], [675, 0.95], [689, 0.82], [690, 0.71], [759, 0.71], [814, 0.63], [888, 0.61], [896, 0.63]]}, {"at": "q = (1/4, 0, −1/2)", "percent_of_zone": 25.0, "modes_as_cm-1_and_gruneisen_parameter": [[84, 2.8], [90, 0.9], [102, 0.7], [112, 1.7], [117, 2.2], [118, 2.4], [151, 3.4], [165, 1.1], [185, 2.75], [193, 1.92], [195, 1.92], [197, 1.36], [239, 0.57], [239, 1.14], [265, -0.07], [269, 1.09], [298, 0.43], [315, 1.25], [326, 0.44], [348, 0.5], [352, 0.47], [366, 1.58], [398, 0.85], [430, 0.77], [444, 1.55], [456, 1.34], [534, 0.97], [539, 1.08], [613, 0.89], [653, 0.86], [706, 0.76], [733, 0.62], [745, 0.71], [840, 0.72], [866, 0.56], [886, 0.66]]}, {"at": "q = (1/4, 1/2, −1/2)", "percent_of_zone": 25.0, "modes_as_cm-1_and_gruneisen_parameter": [[90, 0.6], [97, 2.7], [102, 0.6], [113, 3.8], [117, 4.4], [131, 1.3], [143, 2.0], [145, 1.5], [180, 2.7], [202, 2.0], [206, 1.4], [210, 1.39], [229, 0.56], [260, 1.37], [269, 0.49], [277, 0.55], [291, 1.17], [298, 0.94], [341, 0.62], [348, 0.84], [371, 1.0], [381, 0.56], [389, 1.1], [405, 0.8], [458, 1.38], [464, 1.38], [527, 0.98], [531, 0.96], [609, 0.87], [649, 0.83], [692, 0.72], [727, 0.81], [754, 0.63], [827, 0.78], [861, 0.54], [894, 0.63]]}]}, "measured": ["The measured bulk modulus is 145 ± 6 GPa, by high-pressure x-ray diffraction, on a powder (Ruiz-Fuertes et al., arXiv:0911.5609, 2009).", "The measured heat capacity is 18.32 J/(K·mol of atoms), at 301 K, by adiabatic calorimetry (Popov et al., 2016).", "Measured: bulk modulus 153 GPa (ultrasonic velocities).", "Measured: bulk modulus 145 GPa (wolframite, powder, high-pressure x-ray diffraction).", "Measured: bulk modulus 145 GPa (wolframite).", "Measured: density 7.872 g/cm³ (wolframite, 298 K, X-ray diffraction).", "Measured: density 7.8 g/cm³ (experimental density).", "Measured: heat capacity 125.5 J/(mol K) (298 K).", "Measured: heat capacity 30 cal/(mol K) (298 K).", "Measured: linear thermal expansion coefficient 8 10⁻⁶/K (powder, along a, 300 K, synchrotron and neutron diffraction).", "Measured: volume 11.07 Å³/atom (293 K, diffraction).", "Measured: volume 11.03 Å³/atom (diffraction)."], "structure": {"cell": {"a": 4.675, "b": 5.725, "c": 4.912, "beta": 90.56}, "sites": [["Zn", "2e", 0, 0.1795, 0.25], ["W", "2f", 0.5, 0.683, 0.25], ["O", "4g", 0.2438, 0.124, 0.5969], ["O", "4g", 0.2832, 0.394, 0.0635]], "relaxed_in": "r²SCAN", "starting_structure": "a measured one from the Crystallography Open Database"}, "ground_state": {"method": "r²SCAN", "program": "dft", "energy_above_hull_meV_per_atom": 0, "magnetic_order": "none"}, "notes_on_the_results": {"notes": ["As a check, a set that samples the zone more coarsely (2 special wavevectors, in supercells of up to 48 atoms) gives a mean coefficient of 8.2 × 10⁻⁶/K and a mean Grüneisen parameter of 1.33, both at 300 K. In one direction the two sets' coefficients differ by up to 1.4 × 10⁻⁶/K. Both sets were chosen by the learned potential PET-OMAD, which gives 7.9 × 10⁻⁶/K for the mean coefficient at 300 K, on a structure that the potential relaxed and DFT didn't.", "In the coarser set of wavevectors, the Grüneisen parameters of the groups of modes differ by up to 0.24, and their mean frequencies by up to 3%.", "Modes with a negative Grüneisen parameter cancel under 1% of what the rest adds to the mean coefficient. In the coarser set that share is 0%.", "In so low a symmetry the expansion's principal directions needn't be the cell's axes. That of the lowest coefficient lies at 58° to a, 90° to b and 32° to c, and that of the highest at 32° to a, 90° to b and 58° to c. At the rate that holds at 300 K, β changes by +0.50° for each 1000 K.", "In DFT the crystal has no imaginary mode at the wavevectors that were calculated for these numbers, near the volume that zero-point motion gives it. It is stable throughout the zone in the learned potential PET-OMAD, on a structure that the potential relaxed and DFT didn't. But in the learned potentials PET-MAD and PET-OMat, which relax the structure in place of DFT, the crystal has imaginary modes of 34i and 46i cm⁻¹ at rest or under a slight strain. None of the distortions that DFT tried, which a separate search in learned potentials chose and which were frozen in with nothing relaxed, lowers its energy by as much as 0.3 meV per atom. If it has a very soft mode after all, so few wavevectors miss what that adds.", "A separate calculation of its harmonic spectrum, by frozen waves, found no imaginary mode at its own wavevectors.", "The remaining notes are on the crystal's structure and ground state.", "Learned potentials relaxed some other structures of this formula and put them higher, and DFT didn't calculate them, so one may still be lower."]}, "run_times": {"this_property": ["The learned potential PET-OMAD, relaxation, and quasi-harmonic phonons in supercells (12-atom unit cell): 2.2 min on 4 vCPUs (Intel Xeon).", "The learned potential PET-MAD, relaxation, and quasi-harmonic phonons in supercells (12-atom unit cell): 2.9 min on 4 vCPUs (Intel Xeon).", "The learned potential PET-OMat, relaxation, and quasi-harmonic phonons in supercells (12-atom unit cell): 2.3 min on 4 vCPUs (Intel Xeon).", "The learned potential PET-MAD, search for soft phonons and shears in small supercells, with nothing relaxed (12-atom unit cell, 8 irreducible q-points): 38 s on 4 vCPUs (Intel Xeon).", "The learned potential PET-OMat, search for soft phonons and shears in small supercells, with nothing relaxed (12-atom unit cell, 8 irreducible q-points): 28 s on 4 vCPUs (Intel Xeon).", "r²SCAN single point (24 atoms, 144 k-points): 16 s on 4 vCPUs (AMD EPYC 9R45).", "r²SCAN single point (24 atoms, 144 k-points): 6 s on 16 vCPUs (AMD EPYC).", "r²SCAN single point, 293 runs: from 8 s (12 atoms, 300 k-points) to 41 s (48 atoms, 45 k-points) on 16 vCPUs (AMD EPYC), summing to 2.0 h.", "r²SCAN single point, 48 runs (12 atoms, 160 k-points): 9 to 16 s each on 4 vCPUs (AMD EPYC), summing to 9.3 min.", "Together these used 34 vCPU-hours."]}}